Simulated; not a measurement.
{"formula": "SrSnF4", "space_group": "P4/nmm", "property": "point defect", "of": {"defect": "Sn vacancy"}, "method": {"name": "r²SCAN+rVV10 supercell at one k-point, searched from several starting structures in PBEsol, corrected for its size, and set against HSE06's band edges", "program": "VASP 6.6.1, with our DFT code for the band edges and the permittivity, and pydefect 0.10.1 for the correction"}, "notes": ["Charges from +2 to −2 were calculated, in a supercell of 60 atoms whose images lie 9.5 Å apart. There, at one mean-value k-point, away from Γ, VASP relaxed ten defect structures with PBEsol, and then, with r²SCAN+rVV10, the best at each charge that the defect held. A relaxation stops, often at its first step in the second functional, once it is predicted to gain under 4 meV more in the first or 8 meV in the second, and that gain is counted. One that runs out of steps may have up to 50 meV left. The size correction (after Kumagai and Oba) uses a static permittivity of 8 to 30 by axis.", "The remaining notes are on the crystal's structure and ground state.", "The gap of a halide in r²SCAN+rVV10 is typically 25 to 35% too narrow, by our tests."], "caution": "Some of these results are doubtful; see the notes after them.", "values": {"stable_charges": null, "transition_levels": null, "formation_energy_with_fermi_level_at_valence_band_top_eV": null, "formation_energy_with_fermi_level_in_mid_gap_eV": null}, "structure": {"origin_choice": 2, "cell": {"a": 4.232, "c": 10.268}, "sites": [["Sr", "2c", 0.25, 0.25, 0.1224], ["Sn", "2c", 0.25, 0.25, 0.628], ["F", "2a", 0.75, 0.25, 0], ["F", "2c", 0.25, 0.25, 0.8291], ["F", "4f", 0.75, 0.25, 0.303]], "relaxed_in": "r²SCAN+rVV10", "starting_structure": "a calculated one from the Materials Cloud three-dimensional crystals database, as copied in the data set Massive Atomic Diversity"}, "ground_state": {"method": "r²SCAN+rVV10", "program": "our DFT code", "energy_above_hull_meV_per_atom": 15, "magnetic_order": "none"}, "notes_on_the_results": {"notes": ["The band edges are HSE06's, by our DFT code, 4.3 eV apart. Aligned by the mean electrostatic potential, HSE06's valence-band top lies 0.43 eV below r²SCAN+rVV10's, and its conduction-band bottom 0.19 eV above r²SCAN+rVV10's, whose gap is 3.67 eV with the supercell's settings. These values leave out spin–orbit coupling, which narrows the ground state's gap by 0.02 eV. Unless it is said below, a deep level stays put while those edges move, so its depth changes by that edge's shift.", "The defect's levels aren't settled, since at a charge of 0 and −2 the whole cell rearranged. Started from the same rearrangement, the perfect supercell falls by 0.76 eV in PBEsol, so at the search's rough settings the crystal itself isn't stable.", "These further numbers aren't settled. States at a charge of 0 and −2 aren't counted, since the whole cell rearranged. If they are counted, then by r²SCAN+rVV10's own states, at 0 and −2, (0/−2) lies 1.79 eV above the valence-band top. A rearranged cell's energy may include the 0.76 eV that the perfect supercell gains too. The formation energy in mid-gap is then 0.57 eV, under the conditions of growth that favour the defect most.", "The remaining notes are on the crystal's structure and ground state.", "Learned potentials relaxed some other structures of this formula and put them higher, and DFT didn't calculate them, so one may still be lower."], "on_the_method": {"known_error": "This sort of defect wasn't checked systematically, but donors' levels deeper than 0.1 eV were 0.4 eV from measured ones on average, and anion vacancies' 0.6 eV; formation energies were 0.5 eV off for Schottky and Frenkel pairs, nearly all in halides, and a like calculation of neutral oxygen vacancies was 0.8 eV off."}}, "run_times": {"this_property": ["Our DFT code, r²SCAN single point, 2 runs (12 atoms): 9 s (64 k-points) and 14 s (196 k-points) on 4 vCPUs (AMD EPYC).", "Our DFT code, r²SCAN single point with band energies, 4 runs (12 atoms, 64 k-points): from 7 s (bands at 21 k-points) to 15 s (bands at 60 k-points) on 4 vCPUs (AMD EPYC), summing to 40 s.", "Our DFT code, HSE06 single point with band energies (12 atoms, 36 k-points, bands at 1 k-point): 23 s on 16 vCPUs (AMD EPYC).", "Our DFT code, r²SCAN single point with band energies (12 atoms, 147 k-points, bands at 4 k-points): 11 s on 4 vCPUs (AMD EPYC).", "Our DFT code, r²SCAN DFPT Γ-point phonons, permittivity and Born charges with their ground state (12 atoms, 64 k-points, further k-points of its own for the field's response): 20 s on 16 vCPUs (AMD EPYC).", "pydefect, finite-size charge corrections, 6 runs: 2 to 3 s each on 4 vCPUs, summing to 15 s.", "Its runs, timed or not, include those on the perfect crystal, and any on an element, but not those behind its hull of competing phases."]}}